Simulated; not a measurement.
{"guest": "S", "face": "C54-TiSi₂(131)", "about": "S in place of Ti, from the face inwards. That bears on whether it gathers at the face of a growing film of TiSi2, or is buried in it. The face was cut from the crystal with a = 4.81, b = 8.27, c = 8.54 Å, with Si and Ti outermost.", "method": "Plane-wave PAW DFT in VASP 6.6.1, with its usual datasets at 450 eV. rev-vdW-DF2 made the structures, from the proposals of the learned potential PET-MAD. RPBE, BEEF-vdW and r²SCAN+rVV10 are single points on those, with all lengths scaled to each one's own lattice. The face is an ideal one, in a small cell with no other defect, and energies are electronic unless they say otherwise. The slab is Ti20Si40, 9.8 Å thick with its lowest 18 atoms held, in a cell of 0.74 nm² by 23.3 Å. Its k-mesh is 3×2 shifted for structures and 4×4 shifted for energies, which are extrapolated from a Gaussian smearing of 0.2 eV, and have a dipole correction. The slab's runs have no spin, and each state was tested for a magnet from one start in rev-vdW-DF2. Against rev-vdW-DF2's, lengths are +0.7% in RPBE, -0.1% in BEEF-vdW, -0.4% in r²SCAN+rVV10. The guest is counted from H2S less H2, in the gas, and the atom that it replaces from solid Ti, which needn't be in equilibrium with this compound.", "search": "One Ti atom was replaced in each of 4 of its planes. At each site, PET-MAD relaxed 32 starts up to 1.5 Å off the site, and DFT the lowest one or two that stayed within 2.4 Å of it and left the other atoms on theirs. Any structure in which whole planes of the film had slid was set aside, even if lower, since these values are for the unfaulted film. The guest may be lower between the atoms, on top of the face, or where a neighbour has filled the site, none of which is sought here, and nor is any barrier.", "known_errors": ["Our check against measurements, mostly quoted ones, had only lone atoms in pure metals, with no halogen and only two on a lattice site. It added the interstitials' zero-point energies. For the deepest H's energy against the enthalpy of solution in the bulk, in 14 cases (H), rev-vdW-DF2 was off by a mean 0.11 eV (24% of their mean size), and by 21% in the changes between them, which met our mark. The first figure is 42% in RPBE, 52% in BEEF-vdW and 23% in r²SCAN+rVV10. For the face's state against the deepest, beside the enthalpy of segregation, in 15 cases (C, S, Si and H), rev-vdW-DF2 was off by a mean 0.29 eV (23% of their mean size), and by 56% in the changes between them, which missed our mark. The first figure is 25% in RPBE, 25% in BEEF-vdW and 30% in r²SCAN+rVV10. Those on a lattice site were off by 0.70 eV (50%) and 0.75 eV (79%), against measurements that we had marked beforehand as weak.", "In random samples, the differences between a case's states and tops moved by a mean 0.01 eV (1% of their mean size) and at most 0.10 eV, in 174 cases, with two more k-points each way in rev-vdW-DF2. Lone atoms' formation energies then moved by a mean 0.01 eV (1% of their mean size) and at most 0.14 eV, in 171 cases. The Bader charges' grid wasn't tested.", "Our DFT code, a second code with its own datasets, differed on the energies between states and tops by a mean 0.02 eV (1% of their mean size) and at most 0.14 eV, in 122 cases, and in r²SCAN+rVV10 by a mean 0.02 eV (1% of their mean size) and at most 0.15 eV, in 122 cases. It didn't repeat the formation energies.", "On lattice sites, a larger slab moved those differences in rev-vdW-DF2 by a mean 0.11 eV (13% of their mean size) and at most 0.53 eV, in 18 cases, and the formation energies by a mean 0.09 eV (5% of their mean size) and at most 0.59 eV, in 20 cases.", "Between the atoms, a larger slab moved those differences in rev-vdW-DF2 by a mean 0.08 eV (4% of their mean size) and at most 0.37 eV, in 9 cases, and the formation energies by a mean 0.05 eV (4% of their mean size) and at most 0.20 eV, in 9 cases.", "With three times the starts, on the same potential, 1 of 119 states and 1 of 15 tops were new or over 0.05 eV lower."], "sites": [{"site_under_the_outermost_atoms_Å": 0.0, "the_guest_lies": "beside or over the vacancy, rather than in it", "formation_energy_eV": {"rev-vdW-DF2": 0.36, "RPBE": 0.88, "BEEF-vdW": 0.59, "r²SCAN+rVV10": 0.64, "range": "0.52 eV, 84% of their mean size", "signs": "agree"}, "energy_over_that_at_4.6_Å_eV": {"rev-vdW-DF2": -2.95, "RPBE": -3.01, "BEEF-vdW": -3.16, "r²SCAN+rVV10": -3.17, "range": "0.22 eV, 7% of their mean size", "signs": "agree"}, "in_rev-vdW-DF2": {"move_off_the_site_Å": 1.71, "height_over_the_clean_face's_outermost_atoms_Å": 0.99, "nearest_neighbours_Å": {"Si": [2.15], "Ti": [2.43]}, "bader_charge_e": -1.01, "largest_move_of_a_film_atom_Å": 0.31, "it_and_its_neighbours_Å": "S 0.00 0.00 0.99; Si 1.20 1.09 -0.42; Ti -1.53 1.12 -0.52"}}, {"site_under_the_outermost_atoms_Å": 0.6, "outcome": "No minimum was found with the guest on that site. DFT's starts ended 2 with the guest over 2.4 Å from the site and 1 with one of the film's atoms moved by over 1.5 Å."}, {"site_under_the_outermost_atoms_Å": 2.8, "the_guest_lies": "beside or over the vacancy, rather than in it", "formation_energy_eV": {"rev-vdW-DF2": 3.37, "RPBE": 3.98, "BEEF-vdW": 3.85, "r²SCAN+rVV10": 3.91, "range": "0.61 eV, 16% of their mean size", "signs": "agree"}, "energy_over_that_at_4.6_Å_eV": {"rev-vdW-DF2": 0.05, "RPBE": 0.09, "BEEF-vdW": 0.1, "r²SCAN+rVV10": 0.11, "range": "0.06 eV, of values near zero", "signs": "agree"}, "in_rev-vdW-DF2": {"move_off_the_site_Å": 0.97, "height_over_the_clean_face's_outermost_atoms_Å": -2.52, "nearest_neighbours_Å": {"Si": [2.18, 2.2], "Ti": [2.49]}, "bader_charge_e": -1.3, "largest_move_of_a_film_atom_Å": 0.49, "it_and_its_neighbours_Å": "S 0.00 0.00 -2.52; Si -1.71 1.35 -2.36; Si 1.65 1.32 -1.91; Ti -0.05 0.53 -0.09"}}, {"site_under_the_outermost_atoms_Å": 4.6, "the_guest_lies": "beside or over the vacancy, rather than in it", "formation_energy_eV": {"rev-vdW-DF2": 3.32, "RPBE": 3.89, "BEEF-vdW": 3.74, "r²SCAN+rVV10": 3.81, "range": "0.57 eV, 15% of their mean size", "signs": "agree"}, "in_rev-vdW-DF2": {"move_off_the_site_Å": 0.95, "height_over_the_clean_face's_outermost_atoms_Å": -4.31, "nearest_neighbours_Å": {"Si": [2.18, 2.18]}, "bader_charge_e": -1.3, "largest_move_of_a_film_atom_Å": 0.39, "it_and_its_neighbours_Å": "S 0.00 0.00 -4.31; Si 0.71 1.76 -5.37; Si -0.67 0.95 -2.46"}}], "doubts": ["Some of these results are doubtful; see the notes after them."], "notes_on_the_results": {"doubts": ["The state at 0.0 Å isn't the lowest that was found. A structure with the guest over 2.4 Å from the site lies 0.74 eV lower, in rev-vdW-DF2 on the structures' mesh, and such structures weren't sought for themselves.", "The state at 2.8 Å isn't the lowest that was found. A structure with one of the film's atoms moved by over 1.5 Å lies 0.50 eV lower, in rev-vdW-DF2 on the structures' mesh, and such structures weren't sought for themselves."]}, "run_times": ["rev-vdW-DF2 single points on a crystal at several volumes in VASP, 2 runs (2 to 6 atoms): 539 to 784 s each on 16 vCPUs (AMD EPYC).", "RPBE single points on a crystal at several volumes in VASP, 2 runs (2 to 6 atoms): 63 to 281 s each on 16 vCPUs (AMD EPYC).", "BEEF-vdW single points on a crystal at several volumes in VASP, 2 runs (2 to 6 atoms): 542 to 917 s each on 16 vCPUs (AMD EPYC).", "r²SCAN+rVV10 single points on a crystal at several volumes in VASP, 2 runs (2 to 6 atoms): 160 to 1,004 s each on 16 vCPUs (AMD EPYC).", "a search with the learned potential PET-MAD, 5 runs (60 atoms): 48 to 148 s each on 16 vCPUs (AMD EPYC, Intel Xeon).", "rev-vdW-DF2 relaxation of a slab in VASP, with the learned potential PET-MAD choosing the steps, 13 runs (60 atoms): 595 to 2,856 s each on 16 vCPUs (AMD EPYC, Intel Xeon).", "rev-vdW-DF2 single point on a slab in VASP, with Bader's charges by critic2, 5 runs (60 atoms): 597 to 2,587 s each on 16 vCPUs (AMD EPYC, Intel Xeon).", "RPBE, BEEF-vdW and r²SCAN+rVV10 single points on a slab in VASP, 4 runs (60 atoms): 2,307 to 4,427 s each on 16 vCPUs (AMD EPYC, Intel Xeon).", "rev-vdW-DF2 test for spin in VASP, 4 runs (60 atoms): 792 to 1,679 s each on 16 vCPUs (AMD EPYC, Intel Xeon).", "rev-vdW-DF2 relaxation of a molecule, and its single points in four functionals, in VASP, 2 runs (2 to 3 atoms): 132 to 206 s each on 16 vCPUs (AMD EPYC)."]}